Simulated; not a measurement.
{"formula": "Y2Zr2O7", "space_group": "Fd-3m", "property": "band gap", "method": {"name": "HSE06, without phonons or spin–orbit coupling, but for the values that name the coupling", "program": "dft"}, "caution": "The crystal's structure or ground state is in some doubt; see the notes after the results.", "values": {"band_gap_eV": 4.41, "gap_type": "indirect", "valence_top_at": "X", "conduction_bottom_at": "Γ", "least_direct_gap_eV": 4.46, "least_direct_gap_at": "Γ", "band_gap_with_spin_orbit_eV": 4.41}, "structure": {"origin_choice": 2, "cell": {"a": 10.492}, "sites": [["Y", "16c", 0, 0, 0], ["Zr", "16d", 0.5, 0.5, 0.5], ["O", "8a", 0.125, 0.125, 0.125], ["O", "48f", 0.4099, 0.125, 0.125]], "relaxed_in": "r²SCAN", "starting_structure": "a calculated one from the Materials Project"}, "ground_state": {"method": "r²SCAN", "program": "dft", "energy_above_hull_meV_per_atom": 55, "band_gap_eV": 3.4, "magnetic_order": "none"}, "notes_on_the_results": {"notes": ["Spin–orbit coupling doesn't change the gap in r²SCAN on this structure, and so is taken not to change HSE06's.", "The remaining notes are on the crystal's structure and ground state.", "Learned potentials relaxed some other structures of this formula and put them higher, and DFT didn't calculate them, so one may still be lower."], "on_the_method": {"known_error": "In our tests on crystals other than halides to which it gave 4 to 6 eV, HSE06 missed 14 measured band gaps by 0.4 eV on average, nearly always too narrow, and 28 edges of absorption by as much, either way."}}, "run_times": {"this_property": ["HSE06 single point (22 atoms, 16 k-points): 15 s on 16 vCPUs (AMD EPYC).", "r²SCAN+SOC single point with band energies (22 atoms, 3×3×3 k-mesh, with a search for the band edges over many further k-points): 74 s on 16 vCPUs (AMD EPYC).", "Together these used 24 vCPU-minutes.", "Of these, the runs added for a study of the band edges with spin–orbit coupling (methods run: r²SCAN+SOC) used 20 vCPU-minutes.", "A calculation may also rest on runs that weren't added for it."]}}